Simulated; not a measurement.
{"formula": "YAg3S3", "space_group": "R-3", "property": "electric field gradients and quadrupole couplings", "method": {"name": "r²SCAN", "program": "dft", "known_error": "In our tests on 74 crystals, 83 quadrupole couplings of various elements lay typically 10% from the measured ones, and within 25% four times in five, though small ones can be far off."}, "notes": ["The gradients are for atoms at rest. Vzz is the tensor's principal value of largest size. A coupling is the size of eQVzz/h, for the isotope's tabulated quadrupole moment Q (Stone, IAEA, INDC(NDS)-0833, 2021).", "The remaining notes are on the crystal's structure and ground state.", "r²SCAN puts Cu's and Ag's filled d levels too high, so such a compound's gap is typically 0.6 to 1.1 eV too narrow, and can close."], "caution": "The crystal's structure or ground state is in some doubt; see the notes after the results.", "structure": {"cell": {"a": 7.231, "c": 19.926}, "sites": [["Ag", "18f", 0.0065, 0.2448, 0.1162], ["Y", "6c", 0, 0, 0.3368], ["S", "18f", 0.0065, 0.388, 0.9207]], "relaxed_in": "r²SCAN", "starting_structure": "a calculated one from the Alexandria database"}, "values": {"sites": {"Ag": {"Vzz_1e21_V_per_m2": -6.99, "asymmetry": 0.63}, "Y": {"Vzz_1e21_V_per_m2": 0.132, "asymmetry": 0.0}, "S": {"Vzz_1e21_V_per_m2": 6.03, "asymmetry": 0.26, "Vzz_axis": "at 40° to its shortest bond (to Ag)", "isotope": "33S", "quadrupole_coupling_size_MHz": 10.1, "highest_NQR_line_MHz": 5.12}}}, "ground_state": {"method": "r²SCAN", "program": "dft", "energy_above_hull_meV_per_atom": 31, "magnetic_order": "none"}, "notes_on_the_results": {"notes": ["By Löwdin's projections, S's p orbital along the axis of Vzz holds 1.58 electrons, and the two across it 1.69 each on average. These counts move charge from anions to cations, so they compare only between sites with like neighbours, and to about 0.03 electron. In our tests an imbalance of under 0.2 electron followed the gradient poorly.", "The remaining notes are on the crystal's structure and ground state.", "The crystal's relaxation moved far from the starting structure."]}, "run_times": {"this_property": ["r²SCAN single point with electric field gradients (14 atoms, 5×5×5 k-mesh): 16 s on 4 vCPUs (AMD EPYC).", "r²SCAN single point (14 atoms, 5×5×5 k-mesh): 30 s on 4 vCPUs (AMD EPYC).", "Together these used 3.1 vCPU-minutes."]}}